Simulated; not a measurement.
{"formula": "Y3WO6(BO3)", "space_group": "P6_3", "property": "electric field gradients and quadrupole couplings", "method": {"name": "r²SCAN", "program": "dft", "known_error": "In our tests on 74 crystals, 83 quadrupole couplings of various elements lay typically 10% from the measured ones, and within 25% four times in five, though small ones can be far off."}, "notes": ["The gradients are for atoms at rest. Vzz is the tensor's principal value of largest size. A coupling is the size of eQVzz/h, for the isotope's tabulated quadrupole moment Q (Stone, IAEA, INDC(NDS)-0833, 2021). A site's number counts its element's sites in the structure's order.", "Spin–orbit coupling is left out, which can move the gradients at and beside W. In our tests it moved some heavy elements' by next to nothing, and Bi's in Bi₂Se₃ by over half.", "We haven't compared a gradient at W with measurement, so the known error doesn't cover it.", "The remaining notes are on the crystal's structure and ground state.", "In a wide-gap oxide of Ti, V, Nb, Ta, Mo or W, the gap in r²SCAN is typically 0 to 15% below the measured edge of absorption, by our tests."], "caution": "Some of these results are doubtful; see the notes after them.", "values": {"sites": {"Y": {"Vzz_1e21_V_per_m2": -7.98, "asymmetry": 0.34}, "W": {"Vzz_1e21_V_per_m2": -25.5, "asymmetry": 0.0}, "B": {"Vzz_1e21_V_per_m2": 2.76, "asymmetry": 0.0, "Vzz_axis": "along c", "isotope": "11B", "quadrupole_coupling_size_MHz": 2.71, "highest_NQR_line_MHz": 1.35}, "O1": {"Vzz_1e21_V_per_m2": 4.04, "asymmetry": 0.97, "isotope": "17O", "quadrupole_coupling_size_MHz": 2.5, "highest_NQR_line_MHz": 0.664}, "O2": {"Vzz_1e21_V_per_m2": -3.01, "asymmetry": 0.42, "isotope": "17O", "quadrupole_coupling_size_MHz": 1.86, "highest_NQR_line_MHz": 0.542}, "O3": {"Vzz_1e21_V_per_m2": -2.8, "asymmetry": 0.93, "isotope": "17O", "quadrupole_coupling_size_MHz": 1.73, "highest_NQR_line_MHz": 0.464}}}, "structure": {"cell": {"a": 8.467, "c": 5.341}, "sites": [["Y", "6c", 0.0822, 0.3579, 0], ["W", "2b", "1/3", "2/3", 0.4587], ["B", "2a", 0, 0, 0.3329], ["O", "6c", 0.0556, 0.1819, 0.3424], ["O", "6c", 0.1331, 0.6175, 0.2252], ["O", "6c", 0.1982, 0.733, 0.6668]], "relaxed_in": "r²SCAN", "starting_structure": "a guess, made by putting other elements into another crystal's structure, and relaxing or resizing it with learned potentials"}, "ground_state": {"method": "r²SCAN", "program": "dft", "energy_above_hull_meV_per_atom": 9, "magnetic_order": "none"}, "notes_on_the_results": {"notes": ["By Löwdin's projections, B's p orbital along the axis of Vzz holds 0.55 electrons, and the two across it 0.66 each on average. These counts move charge from anions to cations, so they compare only between sites with like neighbours, and to about 0.03 electron. In our tests an imbalance of under 0.2 electron followed the gradient poorly.", "Where the asymmetry is near 1, Vzz's sign and axis say little."]}, "run_times": {"this_property": ["r²SCAN single point with electric field gradients (28 atoms, 175 k-points): 8 s on 16 vCPUs (AMD EPYC).", "r²SCAN single point (28 atoms, 175 k-points): 15 s on 16 vCPUs (AMD EPYC).", "Together these used 6.1 vCPU-minutes."]}}